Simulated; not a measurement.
{"formula": "K2CuBr4", "space_group": "P4/mmm", "property": "band gap", "method": {"name": "HSE06, without phonons or spin–orbit coupling", "program": "dft", "known_error": "In our tests on 44 magnetic insulators of 3d metals, HSE06 missed the measured gap, mostly an edge of absorption, by 0.7 eV on average, and was usually too wide."}, "notes": ["Whether the gap is direct is judged in the zone of the magnetic cell, which is twice as large as the crystal's primitive cell and folds its bands.", "The remaining notes are on the crystal's structure and ground state.", "A non-collinear magnetic order, of which none was calculated, may be lower.", "r²SCAN+rVV10 can choose the wrong magnetic order, or give one to a crystal that really has none."], "caution": "The crystal's structure or ground state is in some doubt; see the notes after the results.", "structure": {"cell": {"a": 7.399, "c": 4.19}, "sites": [["K", "2e", 0, 0.5, 0.5], ["Cu", "1a", 0, 0, 0], ["Br", "4j", 0.2316, 0.2316, 0]], "relaxed_in": "r²SCAN+rVV10", "starting_structure": "a calculated one, made by putting other elements into a structure from the Materials Project or the Crystallography Open Database and relaxing it with the learned potential PET-OMat"}, "values": {"band_gap_eV": 2.18, "gap_type": "indirect", "least_direct_gap_eV": 2.24, "sizes_of_the_largest_moments_within_atomic_spheres_μB": {"Cu": 0.53}}, "ground_state": {"method": "r²SCAN+rVV10", "program": "dft", "energy_above_hull_meV_per_atom": 20, "band_gap_eV": 0.93, "magnetic_order": "antiferromagnetic"}, "notes_on_the_results": {"notes": ["The remaining notes are on the crystal's structure and ground state.", "Learned potentials relaxed some other structures of this formula and put them higher, and DFT didn't calculate them, so one may still be lower."]}, "run_times": {"this_property": ["HSE06 single point with band energies (14 atoms, 3×3×3 k-mesh, bands at 4 k-points, spin-polarised): 32 s on 16 vCPUs (AMD EPYC)."]}}